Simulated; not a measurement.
{"formula": "Sc2Pd7Au3", "space_group": "Fmmm", "property": "Bader charges", "method": {"name": "r²SCAN, with Bader's analysis of the density", "program": "our DFT code", "known_error": "In our tests on over 100 crystals, our DFT code's and VASP's mean charges of an element differed by 0.01 e in the median, and by about 0.3 e at most, in perchlorates, where our DFT code's match a calculation with all the electrons."}, "notes": ["Sites are numbered by element in the order of the structure's list, and are given only where an element's atoms differ by 0.05 e or more.", "A Bader charge is not an oxidation state: in a salt it's usually smaller, and in an alloy it also counts how the atoms share the space.", "Our own script averages the atoms' charges, and gives any maximum of the density on a bond between two like atoms of a non-metal or metalloid to those atoms.", "Electrons between the atoms, as in an electride, count as an atom's unless the density has a maximum there.", "The values leave out spin–orbit coupling."], "structure": {"cell": {"a": 5.764, "b": 7.777, "c": 17.283}, "sites": [["Sc", "8i", 0, 0, 0.1638], ["Pd", "4a", 0, 0, 0], ["Pd", "8f", 0.25, 0.25, 0.25], ["Pd", "16j", 0.25, 0.25, 0.0838], ["Au", "4b", 0, 0, 0.5], ["Au", "8i", 0, 0, 0.3336]], "relaxed_in": "r²SCAN", "starting_structure": "a calculated one from the Alexandria database"}, "values": {"mean_charges_e": {"Sc": 1.69, "Pd": -0.31, "Au": -0.39}, "charges_of_unlike_sites_e": {"Pd1": -0.29, "Pd2": -0.46, "Pd3": -0.25, "Au1": -0.16, "Au2": -0.5}, "mean_basin_volumes_Å3": {"Sc": 10.0, "Pd": 16.9, "Au": 18.6}}, "ground_state": {"method": "r²SCAN", "program": "our DFT code", "energy_above_hull_meV_per_atom": 49, "magnetic_order": "none"}, "repeats": [{"of": "Bader's analysis", "report": ["The program critic2 divided VASP's r²SCAN density of our DFT code's structure among the atoms by Bader's method.", "Bader charges, in e, as each element's mean: Sc +1.67, Pd −0.31 and Au −0.39.", "Where an element's atoms differ, their charges by site are: Pd1 −0.28, Pd2 −0.46, Pd3 −0.24, Au1 −0.16 and Au2 −0.50."]}], "run_times": {"this_property": ["Our DFT code, r²SCAN single point with Bader charges (12 atoms, 432 k-points): 53 s on 4 vCPUs (Intel Xeon)."]}}